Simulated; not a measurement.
{"formula": "InP", "space_group": "F-43m", "property": "the optical frequencies, with the atoms that move in each", "method": {"name": "lattice dynamics at Γ, starting from the crystal as relaxed in r²SCAN+rVV10", "program": "our DFT code", "run_in": "r²SCAN+rVV10", "as_run": ["Our DFT code calculated the vibrations at Γ from displacements in r²SCAN+rVV10, for the relaxed crystal."], "in_general": "The harmonic frequencies at the zone centre of the primitive cell are calculated in the ground state's own method and magnetic order, for a metal or an insulator. They leave out the longitudinal shift, anharmonicity and the rest of the zone, so they can't show that a crystal is stable. Against 15 or more crystals' measurements, r²SCAN's and HSE06's highest frequency was typically 2 or 3% off, more if soft. Our DFT code gives the force constants, or VASP the forces on displaced atoms, from which our own scripts take them. The scripts impose the crystal's symmetry and the acoustic sum rule, and find the modes."}, "notes": ["Our DFT code calculated the vibrations at Γ from displacements in r²SCAN+rVV10, for the relaxed crystal."], "values": {"lowest_optical_vibration_at_Γ_in_cm⁻¹": 300, "highest_vibration_at_Γ_without_the_longitudinal_shift_in_cm⁻¹": 300}, "structure": {"cell": {"a": 5.886}, "sites": [["In", "4a", 0, 0, 0], ["P", "4c", 0.25, 0.25, 0.25]], "relaxed_in": "r²SCAN+rVV10", "starting_structure": "a measured one from the Crystallography Open Database"}, "notes_on_the_results": {"notes": ["Optical vibrations at Γ in cm⁻¹: 300 (×3). Its kinetic energy is 79% P and 21% In. In a polar crystal these are the transverse frequencies.", "Each element's frequency in cm⁻¹, if one of its atoms moved in every primitive cell, all in step, with the other atoms held, as a root mean square over sites and directions: In 138 and P 266. The root mean square of all the frequencies at Γ, with the three acoustic ones as zero, is 212 cm⁻¹."]}, "run_times": {"this_calculation": ["Our DFT code, r²SCAN+rVV10 finite-difference Γ-point phonons with their ground state (2 atoms, 432 k-points): 15 s on 4 vCPUs (Intel Xeon)."]}}